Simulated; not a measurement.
{"property": "core-level binding energies and their shifts (XPS)", "surface": "Si₀.₅Ge₀.₅(100)-(2×1), with one H on each dimer atom", "species": "benzaldehyde (benzaldehyde), after a reaction on the surface. It has become C7H7O (with H from the slab, bonded to the surface's Si). Within the slab 1 Si–H bond opened.", "structure_from": "r²SCAN+rVV10 in our DFT code relaxed it, after a search with a learned potential. That search was for the whole adsorbate and met this product on the way, so other products may lie lower, and the barrier to it wasn't calculated. In that functional it lies at -1.77 eV from the clean slab and the free adsorbate.", "series": ["Core levels of the products of the adsorption of aldehydes and ketones on Si₀.₅Ge₀.₅(100)-(2×1), with one H on each dimer atom, changing the groups on the carbonyl", "Core levels of the products of the adsorption of substituted benzenes on Si₀.₅Ge₀.₅(100)-(2×1), with one H on each dimer atom, changing the substituent", "Core levels of the products of the adsorption of benzaldehyde on H-ended (100) faces, changing the semiconductor"], "slab": "The slab was cut from the bulk crystal, with 7 atomic layers and an H-capped back. The lowest 2 layers and their H are held. Here its cell has 28 Si, 28 Ge, 30 H, O and 7 C in all, on 1.22 nm², which makes 0.82 of the added species per nm². The alloy is one random arrangement, with each layer half Ge and every dimer Si–Ge, whereas Ge gathers at a real face.", "definition": "A binding energy is the energy that takes one electron out of that atom's core shell, with the other electrons relaxed and the nuclei held, as in the main line of an X-ray photoelectron spectrum (XPS). It counts from the clean face's vacuum level, with the substrate's own lines held where they are on the clean face, as spectra are aligned in practice. A measured spectrum counts from the sample's Fermi level, and so lies several eV lower, so it's the distances between the lines here, the substrate's included, that compare with one. A shift is this line less the other, so that a positive one is a higher binding energy. Its initial-state part is the change in the depth of the shell's Kohn–Sham level without a hole, and its final-state part is the rest, which is negative where the hole is better screened. Satellites, multiplets and vibrations are left out.", "method": "Plane-wave PAW DFT in VASP 6.6.1, in r²SCAN, HSE06 and PBEsol, all on that one structure, with a cutoff of 450 eV, real-space projectors, Gaussian smearing of 0.05 eV, a shifted 2×2 mesh, and the Coulomb kernel cut off across the vacuum. The PAW files are Si_GW, Ge_d, H, O and C. Each energy is the difference of two self-consistent total energies, with and without the hole (ΔSCF). The hole is spherical and has no spin, and the rest of the core is frozen. The runs have no spin. The electron leaves the slab. Our own classical correction turns the thin slab, with a hole in every cell, into a thick solid with one hole. It treats the hole as a charge in a layered dielectric (after Komsa and Pasquarello, Phys. Rev. Lett. 110, 095505, 2013), whose permittivity is the slab's own answer to a field in r²SCAN. With a hole the bands' fillings are held, with few or no empty bands, so VASP's warnings of too few bands and of their order are expected. The energy is minimised until a step gains under 3 meV, or for at most 16 steps (twice, if those still gain over 30), in PBEsol from the ground state's orbitals, and then in each other functional from the last one's. That aims at the state which grows out of the ground state, though where the hole pulls an empty level down, electrons can drift into it. Ge's 3d shell is in the valence, so a hole in its 3p shell stands in for one in 3d. HSE06 took one point of that mesh, plus r²SCAN's change from there to the whole mesh. Charges are Bader's, from critic2, and count the hole's own. They're only a rough guide to a shift, since a hole makes its atom's basin swell, and the border between two atoms of one element moves easily. So a species' gain of Bader electrons overstates what the hole draws from the slab, most of all where its atom is bonded to the surface. A bond here is a distance within about 0.4 Å of the sum of two covalent radii.", "scale": "The calculation gives only differences, so each functional is made to match one measured line of each element, which no shift depends on: O 1s at 539.9 eV in H2O gas (as given by Ozaki et al., 2016); C 1s at 290.84 eV in CH4 gas (as given by Wang and Chong, 2025); Si 2p3/2 at 107.1 eV in SiH4 gas (our estimate from the 107.3 eV that Ozaki et al., 2016 give for Si 2p, which we take for the doublet's centre); Ge 3d5/2 at 36.85 eV in GeH4 gas (our estimate from the unresolved doublet's 36.9 eV in Perry and Jolly, 1973, on a later calibration).", "known_errors": "Our lab check was on bare and ended faces of Si, Ge, diamond and SiC, small organic molecules on Si and Ge, and bare III–V faces. r²SCAN missed 31 measured shifts between two lines of one element in one sample by 0.12 eV on average, or 25% of their mean size (HSE06 by 0.12 eV and PBEsol by 0.14 eV), and by 0.6 at most, and had the right sign in 24 of the 25 of 0.2 eV or more. It missed 6 distances between lines of unlike elements by 0.17 eV on average, or 0.06% (HSE06 by 0.16 eV and PBEsol by 0.24 eV), and by 0.3 at most. In a change of those from one species or surface to another it missed by 0.23 eV, or 25% of the changes' mean size. That met our own marks. It had no case like this one, with such a species on this sort of substrate, so these values' errors may be larger. On the molecules by which we chose the PAW files, r²SCAN's shifts differed on average from those of all-electron PySCF, whose whole core relaxes, by 0.03 eV for O (2%; 8 molecules; 0.05 eV in the final-state part alone), 0.05 eV for C (1%; 10 molecules; 0.03 eV in the final-state part alone), 0.18 eV for Si (7%; 6 molecules; 0.11 eV in the final-state part alone) and 0.04 eV for Ge (1%; 5 molecules; 0.10 eV in the final-state part alone). In tests on a few insulators and semiconductors, a line moved by 0.03 eV on average and 0.16 at most with the holes twice as far apart, at the same coverage (21 holes, in PBEsol); by 0.03 eV on average and 0.10 at most with a thicker slab (9 holes, in PBEsol); by 0.01 eV on average and 0.08 at most with a finer k-mesh (15 holes, in PBEsol); by 0.03 eV on average and 0.13 at most with a cutoff of 600 eV and exact projectors (9 holes, in r²SCAN). Between our thin slabs of one compound, the distance of the substrate's own lines from each other varies by up to about 0.4 eV (0.7 in SrTiO₃). No shift of a surface species from a free molecule was checked against measurements, and such a one also has the error of the face's vacuum level. The lines are for this coverage, and include the field of the species in the other cells. In three PBEsol tests outside metals, a quarter of the coverage moved a line by 0.14 to 0.37 eV, or 14 to 27% of the species' change to the vacuum level. A line also depends on its structure: bonds 0.02 Å shorter moved one molecule's Hf 4f by 0.22 eV.", "substrate": {"about": "Its own lines are of a hole on one atom near the clean slab's middle, which is only 4 Å under its outermost atoms, moved by their initial-state shifts to the mean of that element's atoms there.", "binding_energy_eV": {"Si 2p3/2": {"r²SCAN": 103.95, "HSE06": 104.0, "PBEsol": 104.08}, "Ge 3d5/2": {"r²SCAN": 33.63, "HSE06": 33.68, "PBEsol": 33.69}}, "standard_deviation_of_those_atoms'_levels_in_r²SCAN_eV": {"Si": 0.18, "Ge": 0.12}, "electronic_permittivity_in_the_slab's_middle_in_r²SCAN": 12.3, "change_of_the_vacuum_level_from_the_clean_face's_in_r²SCAN_eV": -0.22}, "lines": [{"line": "O 1s", "atom": "O1", "which_is": "O in C7H7O, bonded to C, and to Si of the surface", "atoms_like_it_with_itself": 1, "bond_lengths_ang": {"C": [1.42], "surface Si": [1.65]}, "height_over_the_clean_face's_outermost_heavy_atom_ang": 1.5, "binding_energy_eV": {"r²SCAN": 536.41, "HSE06": 536.35, "PBEsol": 536.48}, "shifts": [{"from": "free benzaldehyde's O bonded to C", "eV": {"r²SCAN": -0.99, "HSE06": -1.05, "PBEsol": -1.02}, "initial-state_part_in_r²SCAN_eV": 0.65, "final-state_part_in_r²SCAN_eV": -1.64}], "in_r²SCAN": {"bader_charge_without_and_with_the_hole_e": [-1.4, -0.82], "species'_gain_of_bader_electrons_with_the_hole": 0.21, "correction_for_the_hole's_images_already_included_eV": 2.7}}, {"line": "C 1s", "atom": "C2", "which_is": "C in C7H7O, bonded to 2 H, O and C", "atoms_like_it_with_itself": 1, "bond_lengths_ang": {"H": [1.1, 1.1], "O": [1.42], "C": [1.5]}, "height_over_the_clean_face's_outermost_heavy_atom_ang": 2.6, "binding_energy_eV": {"r²SCAN": 291.12, "HSE06": 291.15, "PBEsol": 291.06}, "shifts": [{"from": "free benzaldehyde's C bonded to H, O and C", "eV": {"r²SCAN": -1.92, "HSE06": -2.1, "PBEsol": -1.93}, "initial-state_part_in_r²SCAN_eV": -0.39, "final-state_part_in_r²SCAN_eV": -1.53}], "in_r²SCAN": {"bader_charge_without_and_with_the_hole_e": [0.53, -0.58], "species'_gain_of_bader_electrons_with_the_hole": 0.16, "correction_for_the_hole's_images_already_included_eV": 2.93}}, {"line": "C 1s", "atom": "C3", "which_is": "C in C7H7O, bonded to H and 2 C", "atoms_like_it_with_itself": 5, "bond_lengths_ang": {"H": [1.08], "C": [1.39, 1.39]}, "height_over_the_clean_face's_outermost_heavy_atom_ang": 3.0, "binding_energy_eV": {"r²SCAN": 289.21, "HSE06": 289.24, "PBEsol": 289.25}, "shifts": [{"from": "free benzaldehyde's C bonded to H and 2 C (the mean of 5 such atoms, at 290.73 eV in r²SCAN, which lie from 290.63 to 290.79)", "eV": {"r²SCAN": -1.52, "HSE06": -1.53, "PBEsol": -1.56}, "initial-state_part_in_r²SCAN_eV": -0.29, "final-state_part_in_r²SCAN_eV": -1.23}], "in_r²SCAN": {"bader_charge_without_and_with_the_hole_e": [-0.04, -1.24], "species'_gain_of_bader_electrons_with_the_hole": 0.09, "range_of_the_like_atoms'_initial-state_shifts_from_this_one_eV": [-0.09, 0.05], "correction_for_the_hole's_images_already_included_eV": 3.1}}, {"line": "C 1s", "atom": "C4", "which_is": "C in C7H7O, bonded to 3 C", "atoms_like_it_with_itself": 1, "bond_lengths_ang": {"C": [1.39, 1.39, 1.5]}, "height_over_the_clean_face's_outermost_heavy_atom_ang": 3.0, "binding_energy_eV": {"r²SCAN": 289.38, "HSE06": 289.42, "PBEsol": 289.46}, "shifts": [{"from": "free benzaldehyde's C bonded to 3 C", "eV": {"r²SCAN": -1.41, "HSE06": -1.41, "PBEsol": -1.42}, "initial-state_part_in_r²SCAN_eV": -0.01, "final-state_part_in_r²SCAN_eV": -1.4}], "in_r²SCAN": {"bader_charge_without_and_with_the_hole_e": [-0.04, -1.23], "species'_gain_of_bader_electrons_with_the_hole": 0.11, "correction_for_the_hole's_images_already_included_eV": 3.08}}, {"line": "Si 2p3/2", "atom": "Si5", "which_is": "surface Si bonded to Si and 2 Ge, and to O of the species", "atoms_like_it_with_itself": 1, "bond_lengths_ang": {"Si": [2.36], "Ge": [2.41, 2.46], "species O": [1.65]}, "height_over_the_clean_face's_outermost_heavy_atom_ang": 0.0, "binding_energy_eV": {"r²SCAN": 104.79, "HSE06": 104.85, "PBEsol": 104.83}, "shifts": [{"from": "the substrate's own line", "eV": {"r²SCAN": 0.84, "HSE06": 0.85, "PBEsol": 0.75}, "initial-state_part_in_r²SCAN_eV": 0.51, "final-state_part_in_r²SCAN_eV": 0.33}], "in_r²SCAN": {"bader_charge_without_and_with_the_hole_e": [1.06, 0.2], "correction_for_the_hole's_images_already_included_eV": 2.41}}], "agreement_of_the_functionals": {"shifts_whose_sign_they_agree_on": 5, "shifts_whose_sign_they_disagree_on": 0, "their_mean_span": "0.08 eV, or 6% of the shifts' mean size"}, "clean_face's_top_atoms'_binding_energies_in_r²SCAN_eV": ["Si bonded to H and 3 Ge, 0.0 Å deep: 104.17", "Si bonded to H, Si and 2 Ge, 0.1 Å deep: 104.14", "Si bonded to H, 2 Si and Ge, 0.1 Å deep: 104.13", "Si bonded to Si and 3 Ge, 1.3 Å deep: 103.95"], "structure": {"about": "In Å, with z along the outward normal. The atoms with lines are numbered, and the rest of the species and the slab's nearest atoms follow.", "cell_ang": [[11.067, 0.0, 0.0], [0.0, 11.067, 0.0], [0.0, 0.0, 25.0]], "atoms": ["O1 0.00 0.00 0.00", "C2 -0.28 -0.88 1.08", "C3 -3.88 0.26 1.53", "C4 -1.73 -0.82 1.50", "Si5 0.20 -0.53 -1.55", "H -0.01 -1.91 0.83", "C -2.55 0.22 1.11", "C -4.38 -0.74 2.35", "C -3.56 -1.78 2.75", "C -2.24 -1.83 2.33", "H 0.36 -0.57 1.92", "H -2.16 1.00 0.47", "H -4.51 1.09 1.22", "H -5.42 -0.71 2.67", "H -3.95 -2.58 3.38", "H -1.60 -2.65 2.63", "H 7.80 2.98 -0.10", "Si 1.08 1.24 -2.84", "Ge -1.68 -1.52 -2.68", "H 4.88 0.00 -0.16", "Ge 1.89 -2.32 -1.55", "H 2.33 -2.65 -0.11", "H -3.11 -3.12 -0.09", "Ge 7.41 3.28 -1.56", "Si 4.59 0.43 -1.55", "H 2.45 2.54 -0.13", "Si 2.36 -0.07 -4.33"]}, "run_times": ["the ground state of a slab in VASP, in PBEsol and then r²SCAN, with its answer to a field (94 atoms): 913 s on 16 vCPUs (AMD EPYC).", "the ground state of a slab in VASP, in PBEsol and then r²SCAN and then HSE06 (94 atoms): 1,789 s on 16 vCPUs (Intel Xeon).", "a core hole of a slab in VASP, in PBEsol and then r²SCAN, 5 runs (94 atoms): 269 to 691 s each on 16 vCPUs (AMD EPYC, Intel Xeon).", "a core hole of a slab in VASP, in PBEsol and then r²SCAN and then HSE06, 5 runs (94 atoms): 805 to 1,148 s each on 16 vCPUs (AMD EPYC, Intel Xeon)."]}